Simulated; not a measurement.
{"formula": "Sb2AsS2", "space_group": "C2/m", "property": "phonon-limited carrier mobility", "of": {"carriers": "electrons"}, "method": {"name": "An attempt at the Boltzmann equation with all phonons and electron–phonon matrix elements in PBEsol at the structure given", "program": "ABINIT 10.8.3"}, "caution": "Some of these results are doubtful; see the notes after them.", "values": {"drift_mobility_300K_cm2_per_V_s": null}, "structure": {"cell": {"a": 10.886, "b": 3.95, "c": 12.747, "beta": 116.44}, "sites": [["Sb", "4i", 0.0499, 0, 0.3301], ["Sb", "4i", 0.1909, 0, 0.1011], ["As", "4i", 0.3949, 0, 0.5117], ["S", "4i", 0.2037, 0, 0.7369], ["S", "4i", 0.3996, 0, 0.0747]], "relaxed_in": "r²SCAN+rVV10", "starting_structure": "a measured one from the Crystallography Open Database"}, "ground_state": {"method": "r²SCAN+rVV10", "program": "our DFT code", "energy_above_hull_meV_per_atom": 0, "magnetic_order": "none"}, "notes_on_the_results": {"notes": ["No value is given, since we calculate the scattering in PBEsol, in which this crystal's valence and conduction bands overlap or lie under 0.1 eV apart, or else meet once spin–orbit coupling is added.", "The remaining notes are on the crystal's structure and ground state.", "In r²SCAN+rVV10, a gap as narrow as this crystal's is often half the real one, or less."], "on_the_method": {"known_error": "It leaves out defects, dopants, polarons and two-phonon scattering, and our tests, in which ten mobilities came out 0.7 to 3.2 times those measured, had no run that failed a check, as this one did."}}, "run_times": {"this_property": ["ABINIT, PBEsol search for band valleys with its ground state (10 atoms): 4.3 min on 32 vCPUs (AMD EPYC)."]}}